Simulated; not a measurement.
{"formula": "CuGaO2", "space_group": "R-3m", "property": "point defect", "of": {"defect": "N on O's site"}, "method": {"name": "r²SCAN supercell at one k-point, searched from several starting structures in PBEsol, corrected for its size, and set against HSE06's band edges", "program": "VASP 6.6.1, with our DFT code for the band edges and the permittivity, and pydefect 0.10.1 for the correction", "known_error": "Twenty-four acceptors' levels were 0.26 eV from measured ones on average, and mostly too deep; formation energies were 0.5 eV off for Schottky and Frenkel pairs, nearly all in halides, and a like calculation of neutral oxygen vacancies was 0.8 eV off."}, "notes": ["Charges from +1 to −1 were calculated, in a supercell of 80 atoms whose images lie 10.3 Å apart. There, at one mean-value k-point, away from Γ, VASP relaxed six defect structures with PBEsol, and then, with r²SCAN, the best at each charge that the defect held. A relaxation stops, often at its first step in the second functional, once it is predicted to gain under 4 meV more in the first or 8 meV in the second, and that gain is counted. One that runs out of steps may have up to 50 meV left. The size correction (after Kumagai and Oba) uses a static permittivity of 6.9 to 11.3 by axis.", "N₂ and O₂ are taken as no richer than at 1000 K and 1 bar, and all else is at 0 K.", "The remaining notes are on the crystal's structure and ground state.", "r²SCAN puts Cu's and Ag's filled d levels too high, so such a compound's gap is typically 0.8 to 1.5 eV too narrow, and can close."], "caution": "Some of these results are doubtful; see the notes after them.", "values": {"host_band_gap_eV": 2.45, "stable_charges": [0, -1], "transition_levels": [{"charges": "0/-1", "above_valence_band_eV": 0.19, "below_conduction_band_eV": 2.26, "kind": "probably a shallow acceptor"}], "formation_energy_with_fermi_level_at_valence_band_top_eV": {"0": 4.04, "-1": 4.24}, "formation_energy_with_fermi_level_in_mid_gap_eV": 3.01, "growth_for_these_energies": {"favours_the_defect": "most", "chemical_potentials_from_elements_at_0_K_eV": {"N": -1.03, "O": -1.64}, "in_equilibrium_with": ["elemental Cu", "N₂ gas at 1000 K and 1 bar", "solid Ga₂O₃ from the Materials Project"]}, "unpaired_electrons": {"0": 1, "-1": 0}}, "structure": {"cell": {"a": 2.966, "c": 17.149}, "sites": [["Cu", "3a", 0, 0, 0], ["Ga", "3b", 0, 0, 0.5], ["O", "6c", 0, 0, 0.1079]], "relaxed_in": "r²SCAN", "starting_structure": "a calculated one from the Materials Project"}, "ground_state": {"method": "r²SCAN", "program": "our DFT code", "energy_above_hull_meV_per_atom": 0, "magnetic_order": "none"}, "notes_on_the_results": {"notes": ["Aligned by the mean electrostatic potential, HSE06's valence-band top lies 0.83 eV below r²SCAN's, and its conduction-band bottom 0.31 eV above r²SCAN's, whose gap is 1.31 eV with the supercell's settings. Unless it is said below, a deep level stays put while those edges move, so its depth changes by that edge's shift.", "At a charge of 0 the hole has a wide orbital made of the band's own states, so that hole's energy is counted from the valence-band top, and moves with it from r²SCAN to HSE06.", "At a charge of −1, it has 1 Cu at 1.81 Å and 3 Ga at 1.94 Å, where O had 1 Cu at 1.85 Å and 3 Ga at 1.99 Å. At a charge of 0, with one unpaired electron, it has 1 Cu at 1.81 Å and 3 Ga at 1.95 Å, where O had 1 Cu at 1.85 Å and 3 Ga at 1.99 Å.", "The following capture's numbers are only for information, and aren't settled, since a carrier has a wide orbital, which so small a cell confines. At a charge of 0 the defect can capture an electron from the conduction-band bottom, which frees 2.26 eV. The atoms then move, by 0.2 amu^½ Å in mass-weighted distance, and give 0.15 eV to phonons, so the emission peaks at 2.11 eV. Of that relaxation, 0.13 eV is the correction for the cell's size, mostly for the ions' polarisation beyond it. The motion and its forces are only those within the cell. They relax too little within the cell for the phonons' energy to be told from noise, but by a classical estimate the band is 0.21 eV wide at half its height at 300 K. As it came, that energy is 68 meV, for a Huang–Rhys factor of 2.2, which is only for information. The two states' parabolas cross 7.5 eV up, which is the classical barrier to capture without light. Any error in HSE06's gap passes into these energies.", "The level (0/−1) is probably shallow, since nearly all of its depth is the correction for the cell's size. Only the nearest neighbours are listed, so longer bonds may be left out. HSE06 often makes so wide a gap too narrow, by a few tenths of an eV or, in the widest, by over 2 eV, so levels may lie further from one edge or both than is given, and one just inside the true gap may be missed. The edges' error also passes into the formation energies of charged states, and of those with a shallow or localised carrier."]}, "run_times": {"this_property": ["Our DFT code, r²SCAN single point (4 atoms, 256 k-points): 2 s on 4 vCPUs (AMD EPYC).", "Our DFT code, HSE06 single point with band energies (4 atoms, 432 k-points, bands at 2 k-points): 19 s on 16 vCPUs (AMD EPYC).", "Our DFT code, r²SCAN single point with band energies (4 atoms, 400 k-points, bands at 4 k-points): 3 s on 4 vCPUs (AMD EPYC).", "Our DFT code, r²SCAN DFPT Γ-point phonons, permittivity and Born charges with their ground state (4 atoms, 432 k-points, further k-points of its own for the field's response): 21 s on 4 vCPUs (AMD EPYC).", "pydefect, finite-size charge corrections, 8 runs: 2 to 3 s each on 4 vCPUs (AMD EPYC), summing to 21 s.", "Its runs, timed or not, include those on the perfect crystal, and any on an element, but not those behind its hull of competing phases."]}}